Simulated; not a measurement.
{"formula": "HoPt2Si2", "space_group": "P4/nmm", "property": "orbital make-up of the electronic states", "method": {"name": "r²SCAN, with Löwdin's projections of the states", "program": "our DFT code", "known_error": "In our tests on 61 crystals, our DFT code and VASP agreed within 0.05 eV on a centre and 1 point on a share nine times in ten, but another choice of orbitals often changes a share by 10 to 60% of itself, and typically moves a centre by 0.1 eV, or by 0.3 for an early metal's d and 0.7 for a metal's p."}, "notes": ["Our DFT code projects the states on free atoms' orbitals, made orthogonal by Löwdin's method, and our own script averages over energy, so counts and shares are approximate.", "A shell's centre is the mean energy of the middle 80% of its filled states, over all its element's atoms, and its marks are the means around their 10% and 90% points. Its count includes its share of the bonds, so a formally empty shell has one too.", "Energies are from the Fermi level, and states are counted down to −12 eV, or −17 for Ho 5d and Si 3p. A shell may have gaps between its marks, so its centre is a mean and needn't be a level. Weight in a distant band can pull a mark far out, and the centre too.", "Densities of states are of both spins, and are converged to about 5%, except beside narrow peaks and in dips. Those at the Fermi level are averaged over about 0.1 eV, so beside a steep edge they take in its tail.", "The rest of the states lies in shells that aren't named, such as most elements' outer s, or in no orbital, as between the atoms. Most metals' empty p shells aren't projected on, so their neighbours' counts and shares take in part of that weight.", "The d shell of Ho is wide enough to take in part of the neighbours' states, so its weight in the filled states and at the Fermi level can be too high.", "These states are calculated without spin–orbit coupling, which would split Pt 5d.", "The remaining notes are on the crystal's structure and ground state.", "Ho is calculated as trivalent, with its 4f electrons held in the core, so their moment and levels are left out. Its PAW file is pslibrary's, regenerated with an added f projector that was set by agreement with VASP.", "The ground state's values with spin–orbit coupling are our DFT code's without it, plus the changes that VASP finds in r²SCAN, since our DFT code can't add it with our PAW files that hold 4f electrons in the core."], "structure": {"origin_choice": 2, "cell": {"a": 4.15, "c": 9.864}, "sites": [["Ho", "2c", 0.25, 0.25, 0.2524], ["Pt", "2a", 0.75, 0.25, 0], ["Pt", "2c", 0.25, 0.25, 0.6252], ["Si", "2b", 0.75, 0.25, 0.5], ["Si", "2c", 0.25, 0.25, 0.8655]], "relaxed_in": "r²SCAN", "starting_structure": "a calculated one from the Materials Project"}, "values": {"filled_shells": {"Ho 5d": {"electrons_per_atom": 2.2, "centre_eV": -3.06, "lower_mark_eV": -8.5, "upper_mark_eV": -0.4}, "Pt 5d": {"electrons_per_atom": 8.9, "centre_eV": -4.68, "lower_mark_eV": -6.9, "upper_mark_eV": -2.3}, "Si 3p": {"electrons_per_atom": 2.9, "centre_eV": -4.46, "lower_mark_eV": -7.8, "upper_mark_eV": -0.9}}, "states_at_the_fermi_level_per_eV_per_atom": 0.44, "mean_states_per_eV_per_atom_in_ranges_from_the_fermi_level": {"−1.5 to 0 eV": 0.43, "−0.3 to 0 eV": 0.48, "0 to 0.3 eV": 0.41, "0 to 1.5 eV": 0.31}, "shares_at_the_fermi_level_percent": {"Pt 5d": 31, "Si 3p": 29, "Ho 5d": 28, "the rest": 12}, "states_at_the_fermi_level_per_eV_per_atom_of_its_element": {"Ho 5d": 0.62, "Pt 5d": 0.33, "Si 3p": 0.31}}, "ground_state": {"method": "r²SCAN", "program": "our DFT code", "energy_above_hull_meV_per_atom": 0, "magnetic_order_without_4f_moments": "none"}, "notes_on_the_results": {"notes": ["Within 1.5 eV of the Fermi level the density of states, per eV and atom and averaged over about 0.1 eV, is highest (0.53) at −0.30 eV. Within 1.5 eV of the Fermi level it is lowest (0.25) at +0.70 eV."]}, "run_times": {"this_property": ["Our DFT code, r²SCAN single point with density of states (10 atoms, 324 k-points, 1,792-point k-mesh for the density of states): 16 s on 16 vCPUs (AMD EPYC)."]}}